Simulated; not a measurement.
{"formula": "Pt5InSi", "space_group": "P4/mmm", "property": "vacancy", "of": {"defect": "Pt vacancy", "site": ["Pt", "1a", 0, 0, 0], "charge": 0}, "method": {"name": "r²SCAN supercell, relaxed in a fixed cell", "program": "dft", "known_error": "In 25 pure metals the vacancy's energy was 0.3 eV from the measured one on average and up to 1.1 eV off; no alloy or metallic compound was checked, and of magnetic compounds only two oxides, whose O vacancies were 0.3 and 0.9 eV too high."}, "notes": ["It is in a supercell of 56 atoms that repeats every 10.6 Å.", "In the compound the chemical potential of Pt is at most its element's, and wherever it is lower, the vacancy costs less by as much.", "An element's sites are numbered in the order in which the structure lists them.", "The values leave out spin–orbit coupling."], "structure": {"cell": {"a": 3.96, "c": 7.093}, "sites": [["Pt", "1a", 0, 0, 0], ["Pt", "4i", 0, 0.5, 0.2969], ["In", "1c", 0.5, 0.5, 0], ["Si", "1b", 0, 0, 0.5]], "relaxed_in": "r²SCAN", "starting_structure": "a calculated one from the Materials Project"}, "values": {"formation_energy_with_its_atom_put_in_its_element_eV": 0.59, "the_same_with_no_atom_moved_eV": 0.73, "element_as": "fcc Pt (space group Fm-3m)", "change_of_net_moment_muB": 0.0}, "ground_state": {"method": "r²SCAN", "program": "dft", "energy_above_hull_meV_per_atom": 0, "magnetic_order": "none"}, "notes_on_the_results": {"notes": ["Of the sites that DFT relaxed, the cheapest is Pt1.", "Relaxing moves the nearest atoms: 4 In by 0.10 Å inwards; 8 Pt by 0.01 Å inwards.", "A learned potential (PET-OMat) gave DFT its first guesses, and found no other low minimum by pushing the atoms around this vacancy. Also relaxed: Pt2, 0.85 eV higher (its largest move is In's 0.11 Å). That comparison is only on the relaxation's coarser k-points."]}, "run_times": {"this_property": ["The learned potential PET-OMat, relaxations of a supercell with a vacancy (55 atoms, 2 defect positions): 28 s on 16 vCPUs (AMD EPYC).", "r²SCAN relaxation in a fixed cell, 3 runs (16 k-points, 4 steps): from 19 s to 28 s (both of those: 55 atoms) on 16 vCPUs (AMD EPYC), summing to 66 s.", "r²SCAN single point, 5 runs (55 atoms): from 24 s to 54 s (both of those: 16 k-points, spin-polarised) on 16 vCPUs (AMD EPYC), summing to 3.2 min.", "r²SCAN single point, 4 runs: from 4 s (7 atoms, 128 k-points) to 2.6 min (55 atoms, 16 k-points) on 4 vCPUs, summing to 3.4 min.", "Together these used 90 vCPU-minutes.", "Its runs, timed or not, include those on the perfect crystal, but not any shared ones behind its element's energy."]}}